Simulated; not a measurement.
{"formula": "AlAm3S6", "space_group": "Cmc2_1", "property": "magnetic ground state among collinear orders", "method": {"name": "r²SCAN", "program": "dft", "known_error": "On compounds of Ce, Yb and the actinides in our tests, it told rightly whether a magnet has a net moment or is an antiferromagnet in 29 of 41, and gave moments to 30 of 43 that have no magnetic order."}, "notes": ["The moments are spins alone, and a site's is that within a sphere whose radius is about 0.4 of its atom's shortest bond.", "A label such as Am1 counts that element's sites, in the structure's order.", "The values with spin–orbit coupling rest on a further run, with no atom moved and the spins started along c. All the others leave it out.", "The polarisation is averaged over about 0.1 eV.", "Nearly all the compounds of Am from which the hull is built are copies of like elements' compounds, so a missing competing phase is likelier than usual.", "A partly filled 5f shell has several states in r²SCAN, and a calculation can end in one that is up to 0.1 eV per atom above the lowest, with another gap and another ranking of the magnetic orders. In our tests against measurement, r²SCAN bound trivalent americium too weakly, by about 0.8 eV for each Am atom, and tetravalent by 0.4. So it can make americium divalent where it really isn't.", "The moments on americium are the spins alone, without the orbital moment. In trivalent americium, the usual kind, the orbital moment cancels the spin, so americium may really have no moment.", "r²SCAN can give a metal moments that are too large, or that the real one lacks, and can choose the wrong order."], "caution": "Some of these results are doubtful; see the notes after them.", "structure": {"cell": {"a": 10.841, "b": 13.63, "c": 6.537}, "sites": [["Al", "4a", 0, 0.1962, 0], ["Am", "4a", 0, 0.393, 0.3889], ["Am", "8b", 0.1847, 0.1019, 0.4475], ["S", "4a", 0, 0.0419, 0.1297], ["S", "4a", 0, 0.2146, 0.658], ["S", "8b", 0.1611, 0.264, 0.1642], ["S", "8b", 0.16, 0.4788, 0.6691]], "relaxed_in": "r²SCAN", "starting_structure": "a guess, made by putting other elements into another crystal's structure, with its cell estimated from like compounds, by learned potentials and a fit to DFT's volumes"}, "values": {"magnetic_order": "ferromagnetic", "kind_of_order_is_decided_in_this_method": true, "net_moment_μB_per_formula_unit": 18.0, "magnetisation_T": 0.87, "site_moments_μB": {"Am1": 5.84, "Am2": 5.84, "S1": -0.06, "S2": -0.07, "S3": -0.07, "S4": -0.17}, "spin_polarisation_at_fermi_level_percent": 100, "whole_band_gap_of_the_insulating_spin_eV": 3.33, "with_spin_orbit": {"sizes_of_spin_moments_μB": {"Am": 5.65, "S": 0.09}, "net_spin_moment_μB_per_formula_unit": 17.55}, "without_it_on_the_same_k_points": {"sizes_of_spin_moments_μB": {"Am": 5.84, "S": {"from": 0.06, "to": 0.17}}, "net_spin_moment_μB_per_formula_unit": 18.0}, "list_of_orders": [{"order": "parallel spins", "energy_meV_per_magnetic_atom": 0}, {"order": "spins opposed in none of the Am2–Am2 pairs at 4.01 Å, none at 4.29 Å, 1/3 of the Am1–Am2 pairs at 4.47 Å, none at 5.00 Å, all of the Am2–Am2 pairs at 5.38 Å and none at 5.87 Å", "energy_meV_per_magnetic_atom": 15.0}, {"order": "spins opposed in none of the Am2–Am2 pairs at 4.01 Å, half at 4.29 Å, 1/3 of the Am1–Am2 pairs at 4.47 Å, all at 5.00 Å, half of the Am2–Am2 pairs at 5.38 Å and half at 5.87 Å", "energy_meV_per_magnetic_atom": 23}, {"order": "spins opposed in none of the Am2–Am2 pairs at 4.01 Å, all at 4.29 Å, 1/3 of the Am1–Am2 pairs at 4.47 Å, none at 5.00 Å, none of the Am2–Am2 pairs at 5.38 Å and all at 5.87 Å", "energy_meV_per_magnetic_atom": 28}]}, "ground_state": {"method": "r²SCAN", "program": "dft", "energy_above_hull_meV_per_atom": 0}, "notes_on_the_results": {"notes": ["By their coarse meshes of k-points, the list's energies can be several meV off.", "The pairs that S bridges at over 140° are Am–S–Am at 5.87 Å (152°).", "This is the lowest state found from 12 collinear starts. The list's distances and energies, per Am, are from rougher runs with fewer k-points, on the structure relaxed from parallel spins. With the two compared states relaxed and with the full k-points, the best other state lies 14.6 meV per Am higher. The list leaves out further states, from +26 up.", "It is a half-metal, with its gap in the minority spin. r²SCAN puts the filled 5f levels of americium too high and the empty ones too low, which can close a gap, and then makes its magnetic order and spin polarisation unreliable.", "Spin–orbit coupling takes the ground state's density of states at the Fermi level from 0.40 to 0.51 per eV per atom."]}}